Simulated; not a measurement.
{"subject": "Segregation of Cl to the coincidence interface of Rh(111) with N-terminated WC-type TaN(0001)", "series": ["Guests at the coincidence interface of Rh(111) with N-terminated WC-type TaN(0001), in which the guest changes", "Cl at the interfaces of Rh (fcc), in which the other material or the faces that meet changes"], "method": "Plane-wave PAW r²SCAN, at a cutoff of 510 eV, with no spin–orbit coupling, zero-point energy or entropy. The periodic cell has 187 sites and one guest for every 1.00 nm² of the interface, 10.7 Å from its images. Its size is fixed, and its second interface, whose atoms are held, is 12.8 Å away across the Rh. The learned potential PET-MAD proposed forms at the interface from 72 starts. r²SCAN relaxed 8 of those forms, mostly the likeliest to be lowest. The perfect crystal, in a cell of 108 sites, was searched likewise. The starts had the guest both on sites and in holes, and an atom that it replaces goes to the perfect crystal. A guest beside a vacancy wasn't tried, and a large one may lie lower there. Nor was it tried on the sites of the TaN or inside that, where it may lie lower. Relaxations ran to 0.015 eV/Å, looser than the program's default, on 4 k-points with a Gaussian smearing of 0.25 eV. Each energy is a single point on 25 k-points, at a smearing of 0.15 eV, with a search for lower electronic states, extrapolated to no smearing. In those the program solves a few k-points and interpolates to the rest, which isn't its default, and the search's trials take a coarser mesh. The other cells' meshes are about as dense. The other methods are such single points on r²SCAN's lowest structures, scaled to their own volume of Rh: PBEsol (480 eV, lengths × 0.9943) and RPBE (480 eV, lengths × 1.0142). Neighbours are an element's atoms up to 1.25 times as far as its nearest. A segregation energy is a form's energy less that of the guest's lowest form in the perfect crystal, so a negative one means that the interface binds it. Whether the guest would dissolve or precipitate isn't tested.", "known_errors": "In our tests on 6 cases at interfaces, twice the area moved the lowest segregation energy by 0.04 eV on average (8% of the mean size, and at most 0.11 eV), and the change in the work of separation by 0.07 eV on average (8% of the mean size, and at most 0.18 eV). Harder searches on other potentials found a form over 0.05 eV lower, in the bulk or at the interface, in none of 20 random cases, and on the faces in 4 of 20. None of those tests had a compound wire or SiO2. ", "lab_check": "Too few measurements could be compared to pass or fail our segregation energies at interfaces. Against the only one, a loosely measured enthalpy at Al's interface with Al₂O₃, r²SCAN bound the guest too weakly, by 57% of the measured size.", "clean_interface": {"method": "r²SCAN", "surface_cells_of_wire_and_partner": [16, 13], "angle_between_their_shortest_lattice_vectors_deg": 13.9, "wire_strain_percent": 0, "partner_principal_strains_percent": [1.5, 1.5], "wire_thickness_A": 12.8, "partner_thickness_A": 10.0, "wire_atoms_in_a_full_layer": 16, "wire_atoms_added_at_the_interface": 0, "wires_outer_layers": [{"atoms": 16, "spacing_from_the_partners_first_layer_A": 1.81}], "pairs_across_the_interface": {"Rh-N": {"shortest_A": 1.97, "within_2.56_A": {"pairs_per_nm2": 19.0, "mean_A": 2.11}}, "Rh-Ta": {"shortest_A": 2.96, "within_3.74_A": {"pairs_per_nm2": 33.0, "mean_A": 3.38}}}, "work_of_separation_J_m2": 2.57, "work_of_parting_one_layer_within_the_wire_J_m2": 4.37, "found_by": "learned potentials' searches over translations and the number of the wire's atoms, with the lowest forms relaxed in r²SCAN. The orientation and termination were chosen, and the interface was kept sharp."}, "in_the_perfect_crystal": [{"form": "in place of Rh", "r²SCAN": {"site_without_the_guest": {"neighbours": "12 Rh at a mean 2.69 Å", "Voronoi_volume_A3": 13.7}, "guest_off_that_site_A": 0.48, "guest_to_neighbours_A": {"Rh": [2.37, 2.37, 2.41, 2.73, 2.73, 2.77, 2.78, 2.82, 2.83]}, "guest_Voronoi_volume_A3": 14.3, "largest_move_of_the_host_A": 0.08, "guest_Bader_charge_e": -0.4}}], "at_the_interface": [{"form": "in place of Rh, 0.9 Å from the plane", "such_places_per_nm2": 3.0, "r²SCAN": {"site_without_the_guest": {"neighbours": "1 N at a mean 2.15 Å and 9 Rh at a mean 2.67 Å", "Voronoi_volume_A3": 13.0}, "guest_off_that_site_A": 0.53, "guest_to_neighbours_A": {"Rh": [2.35, 2.37, 2.37, 2.7, 2.72, 2.79, 2.81, 2.87, 2.9], "N": [2.8, 3.0, 3.02]}, "guest_Voronoi_volume_A3": 13.8, "largest_move_of_the_host_A": 0.26, "guest_Bader_charge_e": -0.39, "segregation_energy_eV": -1.62}}, {"form": "in place of Rh, 0.9 Å from the plane", "such_places_per_nm2": 3.0, "r²SCAN": {"site_without_the_guest": {"neighbours": "2 N at a mean 2.38 Å and 9 Rh at a mean 2.70 Å", "Voronoi_volume_A3": 13.0}, "guest_off_that_site_A": 0.56, "guest_to_neighbours_A": {"Rh": [2.35, 2.36, 2.47, 2.51, 2.59, 2.8, 2.84], "N": [2.75, 2.93, 3.0]}, "guest_Voronoi_volume_A3": 13.6, "largest_move_of_the_host_A": 0.23, "guest_Bader_charge_e": -0.39, "segregation_energy_eV": -1.32}}, {"form": "in place of Rh, 0.8 Å from the plane", "such_places_per_nm2": 3.0, "r²SCAN": {"site_without_the_guest": {"neighbours": "2 N at a mean 2.23 Å, 9 Rh at a mean 2.71 Å and 2 Ta at a mean 3.34 Å", "Voronoi_volume_A3": 12.9}, "guest_off_that_site_A": 0.59, "guest_to_neighbours_A": {"Rh": [2.34, 2.39, 2.43, 2.44, 2.76, 2.78, 2.8, 2.87], "N": [2.77, 2.81, 3.38]}, "guest_Voronoi_volume_A3": 13.7, "largest_move_of_the_host_A": 0.14, "guest_Bader_charge_e": -0.39, "segregation_energy_eV": -1.23}}, {"form": "in place of Rh, 1.4 Å from the plane", "such_places_per_nm2": 3.0, "r²SCAN": {"site_without_the_guest": {"neighbours": "1 N at a mean 1.98 Å and 9 Rh at a mean 2.68 Å", "Voronoi_volume_A3": 12.9}, "guest_off_that_site_A": 0.63, "guest_to_neighbours_A": {"Rh": [2.29, 2.43, 2.46, 2.47, 2.59, 2.75, 2.83], "N": [2.64, 2.94]}, "guest_Voronoi_volume_A3": 13.6, "largest_move_of_the_host_A": 0.39, "guest_Bader_charge_e": -0.38, "segregation_energy_eV": -0.88}}, {"form": "in place of Rh, 0.9 Å from the plane", "such_places_per_nm2": 3.0, "r²SCAN": {"site_without_the_guest": {"neighbours": "1 N at a mean 1.98 Å and 9 Rh at a mean 2.68 Å", "Voronoi_volume_A3": 12.9}, "guest_off_that_site_A": 0.49, "guest_to_neighbours_A": {"Rh": [2.32, 2.43, 2.45, 2.61, 2.64, 2.68], "N": [2.51, 3.09]}, "guest_Voronoi_volume_A3": 13.7, "largest_move_of_the_host_A": 0.14, "guest_Bader_charge_e": -0.38, "segregation_energy_eV": -0.65}}, {"form": "in place of Rh, 1.0 Å from the plane (the tightest site)", "such_places_per_nm2": 1.0, "r²SCAN": {"site_without_the_guest": {"neighbours": "1 N at a mean 1.97 Å and 9 Rh at a mean 2.67 Å", "Voronoi_volume_A3": 12.7}, "guest_off_that_site_A": 0.33, "guest_to_neighbours_A": {"N": [2.39], "Rh": [2.43, 2.44, 2.46, 2.7, 2.72, 2.75, 2.8, 2.83, 2.85]}, "guest_Voronoi_volume_A3": 13.6, "largest_move_of_the_host_A": 0.1, "guest_Bader_charge_e": -0.38, "segregation_energy_eV": -0.43}}, {"form": "in place of Rh, 3.1 Å from the plane (the roomiest site)", "such_places_per_nm2": 3.0, "r²SCAN": {"site_without_the_guest": {"neighbours": "12 Rh at a mean 2.69 Å", "Voronoi_volume_A3": 13.8}, "guest_off_that_site_A": 0.49, "guest_to_neighbours_A": {"Rh": [2.35, 2.4, 2.4, 2.71, 2.78, 2.8, 2.8, 2.84, 2.84]}, "guest_Voronoi_volume_A3": 14.4, "largest_move_of_the_host_A": 0.1, "guest_Bader_charge_e": -0.41, "segregation_energy_eV": -0.05}}], "lowest_form": {"segregation_energy_eV": {"r²SCAN": -1.62, "PBEsol": -1.57, "RPBE": -1.61}, "agreement": "The methods agree on the sign. In r²SCAN, PBEsol and RPBE the interface binds the guest. They span 0.05 eV, or 3% of the largest."}, "cohesion": {"method": "The cell is parted between its two materials by 13 Å of vacuum, with a dipole correction, and relaxed. The change in the work of separation is the guest's energy on the faces less that in its lowest form at the interface (Rice and Wang's measure), so a positive one strengthens it and a negative one embrittles it. This is ideal brittle parting, with no plasticity, and it matters only as far as the guest gathers there. r²SCAN relaxed 5 forms on the faces, all but one from the potential. The two materials stay joined at the cell's second interface.", "lab_check": "This sort missed its lab check, of the sign of a guest's effect on adhesion. With the guest in the lowest form that counted on either face, r²SCAN (in some cases r²SCAN+rVV10) had the right sign in 12 of 13 cases where it lowers a measured adhesion, and in 6 of 11 where it raises one (3 of 11 before we found values on oxides' faces unsound, and stopped counting them). With the guest kept on the wire's face those were 9 of 13 and 9 of 11. Most of the measurements are loose, and a bare face can be far more reactive than a real one.", "doubts": ["Some of these results are doubtful; see the notes after them."], "with_the_guest_on_the_face_of_the_wire": {"form": "added, 1.9 Å beyond the outermost plane of the face of Rh", "r²SCAN": {"guest_to_neighbours_A": {"Rh": [2.43, 2.44, 2.44]}, "largest_move_of_the_host_A": 0.07, "guest_Bader_charge_e": -0.42, "change_in_work_function_eV": -0.01, "segregation_energy_eV": -5.0}, "change_in_work_of_separation_eV_per_guest": {"r²SCAN": -3.38, "PBEsol": -3.34, "RPBE": -3.13}, "at_this_coverage": {"r²SCAN": {"J_m2": -0.54, "percent_of_the_clean_work": -21.1}}, "agreement": "The methods agree on the sign. In r²SCAN, PBEsol and RPBE it lowers the work of this parting, which isn't the easiest. They span 0.25 eV, or 7% of the largest."}, "with_the_guest_on_the_face_of_the_other_material": {"form": "added, on an atom of Ta that has come out through the N layer of the face of TaN", "r²SCAN": {"guest_to_neighbours_A": {"Ta": [2.28]}, "largest_move_of_the_host_A": 0.07, "guest_Bader_charge_e": -0.56, "change_in_work_function_eV": 1.28, "segregation_energy_eV": -6.45}, "change_in_work_of_separation_eV_per_guest": {"r²SCAN": -4.83, "PBEsol": -4.54, "RPBE": -4.79}, "at_this_coverage": {"r²SCAN": {"J_m2": -0.77, "percent_of_the_clean_work": -30.1}}, "agreement": "The methods agree on the sign. In r²SCAN, PBEsol and RPBE it lowers the work of separation of the interface. They span 0.29 eV, or 6% of the largest."}, "notes_on_the_results": {"doubts": ["Relaxed again without the guest, the host of the form on the TaN ends in another form, 0.66 eV below the clean parted cell in r²SCAN. The guest's energies there count from that host. If it takes that form only once the guest has gone, they're too high by as much.", "In r²SCAN, on the faces, the cell without the guest is magnetic, which may be an artefact.", "So its faces are metastable, and the value of a guest that disturbs them is unsure by up to about 0.6 eV."]}}, "structure": {"about": "The lowest form at the interface, relaxed in r²SCAN, in Å, from the guest outwards. The interface is normal to z.", "cell": [[10.749, 0.0, 0.0], [-5.375, 9.309, 0.0], [-5.375, 3.103, 22.718]], "atoms": "Cl 0.00 0.00 0.00; Rh -1.38 0.80 -1.72; Rh 1.44 0.73 -1.73; Rh -0.02 -1.69 -1.66; Rh 1.40 2.25 0.51; Rh -2.67 0.11 0.51; Rh 1.22 -2.42 0.69; N 0.39 -1.47 2.35; Rh -1.31 2.42 0.59; Rh 2.82 -0.11 0.50; Rh -1.51 -2.41 0.54; N -1.79 0.71 2.30; N 1.18 1.49 2.35; Rh 0.03 3.07 -1.67; Rh 2.69 -1.64 -1.65; Rh -2.73 -1.58 -1.65; Ta -1.31 -0.94 3.46; Ta 1.55 -0.22 3.49; Ta -0.51 1.92 3.47; N 3.21 -0.64 2.37; N -2.55 -2.18 2.30; Rh 0.00 1.49 -3.89; Rh 1.34 -0.85 -3.88; Rh -1.34 -0.85 -3.88; N -0.92 3.58 2.27; Rh 2.70 3.05 -1.71; Rh -2.68 3.09 -1.68; Rh -4.03 0.76 -1.71; Rh 4.06 0.72 -1.71; Rh 1.33 -3.94 -1.66; Rh -1.39 -3.94 -1.69; Rh 0.01 4.62 0.53; Rh -4.03 2.38 0.46; Rh -4.09 -2.30 0.61; Rh 4.05 -2.39 0.54; Ta 0.76 -3.09 3.53; N 2.40 -3.55 2.29; Rh -2.69 1.48 -3.88; Rh 2.69 1.49 -3.89; N -0.46 -4.33 2.40; Rh 0.01 -3.17 -3.86; Ta 2.38 2.66 3.51; Ta -3.38 1.18 3.51; N 0.33 -1.40 5.00; N -4.68 0.02 2.39; Rh 2.62 4.56 0.49; Rh -5.30 0.03 0.50; N 1.14 1.47 4.99; N -1.74 0.74 4.98; N -3.85 2.83 2.38; N 2.03 4.33 2.37; Rh -2.74 4.67 0.56; Ta 3.64 -2.37 3.49; Rh -1.34 3.82 -3.86; Ta -2.13 -3.78 3.52; Rh 1.34 3.82 -3.87; Rh 4.02 -0.85 -3.86; Rh -4.03 -0.85 -3.86; Rh 2.69 -3.18 -3.85; Rh -2.69 -3.17 -3.87; Ta 4.45 0.49 3.52; Ta -4.21 -1.67 3.50; Rh 5.36 -1.60 -1.66; Rh 4.03 -3.93 -1.68; Ta -2.55 4.07 3.48; Ta 0.33 4.80 3.48; N 3.22 -0.70 4.99; N -2.56 -2.12 4.98; Rh 0.01 -0.08 -6.06; N -0.92 3.61 4.97; Rh -5.38 3.06 -1.72; N 5.31 -2.83 2.25; N 2.41 -3.55 4.98; Ta 1.56 -0.20 6.39; Ta -1.33 -0.92 6.40; Rh -1.34 2.25 -6.07; Rh 1.35 2.25 -6.07; Rh -2.69 -0.08 -6.05; Rh 2.70 -0.09 -6.07; Rh -1.34 -2.42 -6.05; Rh 1.36 -2.41 -6.06; Ta -0.51 1.95 6.39; Rh -4.02 3.81 -3.88; Rh -5.37 1.48 -3.90; N -4.63 0.01 5.00; N 1.97 4.34 4.99; N -3.79 2.89 5.00; Rh -6.71 2.27 0.44; Ta 0.75 -3.06 6.40; Rh -5.47 4.62 0.48; Ta -5.44 3.35 3.53; Ta 2.39 2.67 6.39; Rh 5.37 -3.17 -3.86; Ta -3.39 1.22 6.40; N -6.70 2.18 2.41; Rh -4.03 2.25 -6.08; Rh 4.04 2.24 -6.09; Rh 4.04 -2.42 -6.07; Rh 0.01 -4.74 -6.07; Ta 3.64 -2.35 6.40; N 5.29 -2.84 4.97; Ta -4.22 -1.64 6.40; Rh 6.70 -3.91 -1.67; N 0.32 -1.38 7.81; Ta 0.32 4.81 6.39; N 1.14 1.49 7.79; Ta -2.56 4.09 6.40; N -1.74 0.75 7.81; Rh 5.37 -0.09 -6.06; Rh 2.69 -4.73 -6.07; Rh -1.35 0.67 -8.23; Rh 1.34 0.70 -8.25; Rh 0.02 -1.64 -8.23; N 3.21 -0.68 7.80; N -2.56 -2.11 7.81; Rh -6.71 3.82 -3.90; N -6.70 2.18 5.01; N -0.92 3.62 7.82; Rh -0.01 3.01 -8.26; Rh -2.67 -1.67 -8.23; Rh 2.70 -1.63 -8.25; N 2.40 -3.54 7.82; Ta -6.29 0.51 6.40; Ta -5.45 3.38 6.40; N -4.64 0.02 7.79; N -3.80 2.90 7.80; Rh -2.70 2.99 -8.25; Rh -4.04 0.64 -8.25; N -5.86 5.05 5.01; Rh 2.69 3.02 -8.28; Rh 4.02 0.66 -8.28; Rh -1.30 -3.98 -8.25; Rh 1.37 -3.96 -8.26; Rh 6.72 -2.42 -6.06; Rh 5.38 -4.74 -6.07; Ta 1.54 -0.18 9.28; Ta -1.33 -0.90 9.32; Ta -0.52 1.96 9.29; Ta 0.75 -3.04 9.29; N 5.29 -2.83 7.82; Ta -3.39 1.22 9.28; Rh 5.39 -1.68 -8.26; Rh 4.04 -3.98 -8.24; Ta 3.62 -2.34 9.31; Rh -5.35 3.00 -8.29; Ta -4.22 -1.63 9.29; Ta -2.56 4.11 9.31; Ta 0.32 4.84 9.31; Rh -1.33 -0.90 -10.37; N -6.70 2.19 7.78; Rh -0.08 1.47 -10.42; Rh 1.36 -0.80 -10.42; N 1.16 1.53 10.41; N 0.36 -1.35 10.51; N -1.79 0.78 10.51; Rh -2.77 1.38 -10.42; Rh 0.10 -3.17 -10.42; Rh 2.67 1.49 -10.47; N 3.18 -0.62 10.42; N -5.86 5.06 7.79; N -2.56 -2.14 10.51; Rh 8.06 -4.74 -6.07; N -0.91 3.61 10.52; Ta -6.30 0.52 9.27; Rh 2.77 -3.12 -10.42; Ta -5.45 3.39 9.27; Ta -7.52 5.53 6.40; Rh 4.08 -0.90 -10.54; Rh 6.75 -3.99 -8.25; N -4.69 0.04 10.41; N -3.83 2.87 10.42; Rh 5.35 1.36 -10.47; Rh 1.34 -5.53 -10.54; N 5.30 -2.79 10.52; Rh 5.45 -3.34 -10.42; N -3.01 5.79 10.52; Rh 3.92 -5.55 -10.42; Rh 6.74 -1.01 -10.42; N -8.77 4.35 7.79; N -6.70 2.20 10.38; Ta -8.36 2.70 9.27; N -5.84 5.03 10.41; Ta -7.51 5.56 9.28; Rh 8.16 -3.29 -10.42; Rh 6.72 -5.59 -10.54; N -8.72 4.36 10.42; Rh 9.49 -5.56 -10.47"}, "run_times": ["relaxations with the learned potential PET-MAD, which propose the guest's sites, 3 runs (108 to 187 atoms): 111 to 784 s each on 16 vCPUs (AMD EPYC).", "r²SCAN relaxation, 4 runs (108 to 109 atoms): 135 to 368 s each on 8 vCPUs (AMD EPYC, Intel Xeon).", "r²SCAN single point, with a search for lower electronic states, in the DFT code, 3 runs (108 to 187 atoms): 35 to 323 s each on one H200.", "r²SCAN single point, with a search for lower electronic states, in the DFT code, 7 runs (108 to 187 atoms): 460 to 10,436 s each on 16 vCPUs (AMD EPYC, Intel Xeon).", "PBEsol stresses of the perfect crystal, for its lattice, in the DFT code (1 atoms): 6 s on 16 vCPUs (AMD EPYC).", "PBEsol single point, with a search for lower electronic states, in the DFT code, 2 runs (108 to 187 atoms): 375 to 1,565 s each on 16 vCPUs (AMD EPYC, Intel Xeon).", "PBEsol single point, with a search for lower electronic states, in the DFT code, 5 runs (108 to 188 atoms): 25 to 85 s each on one H100.", "RPBE stresses of the perfect crystal, for its lattice, in the DFT code (1 atoms): 5 s on 16 vCPUs (AMD EPYC).", "RPBE single point, with a search for lower electronic states, in the DFT code, 2 runs (108 to 187 atoms): 384 to 1,305 s each on 16 vCPUs (AMD EPYC, Intel Xeon).", "RPBE single point, with a search for lower electronic states, in the DFT code, 3 runs (108 to 187 atoms): 24 to 98 s each on one H200.", "r²SCAN relaxation, 16 runs (187 to 188 atoms): 333 to 2,315 s each on 16 vCPUs (AMD EPYC, Intel Xeon).", "r²SCAN single point, with a search for lower electronic states, in the DFT code, in which at least one calculation stopped for want of memory, 2 runs (187 atoms): 2,620 to 3,490 s each on 16 vCPUs (AMD EPYC).", "r²SCAN single point, with a search for lower electronic states, in the DFT code, 4 runs (187 to 188 atoms): 1,807 to 10,666 s each on 32 vCPUs (AMD EPYC, Intel Xeon).", "PBEsol single point, with a search for lower electronic states, in the DFT code, 2 runs (187 atoms): 56 to 89 s each on one H200.", "r²SCAN relaxation (187 atoms): 23 s on one H200.", "r²SCAN single point, with a search for lower electronic states, in the DFT code (188 atoms): 134 s on one H100.", "RPBE single point, with a search for lower electronic states, in the DFT code, 4 runs (187 to 188 atoms): 48 to 73 s each on one H100."]}